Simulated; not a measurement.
{"formula": "BaRh2GaP", "space_group": "I4mm", "property": "relaxed structure and formation energy", "method": {"name": "r²SCAN", "program": "dft", "known_error": "On compounds other than oxides and halides in our tests, it missed measured formation enthalpies by 0.06 eV per atom and volumes by 1.6% on average. Its competing phases and elements may have used any of our builds. Put on one zero, their energies agreed within 0.13 meV per atom in nine of ten, but about one magnetic run in fifty ended in another state."}, "notes": ["A learned potential took the relaxation's first steps, and DFT finished it. No distortion of lower symmetry was looked for, except any that an order of spins or orbitals brings, so the crystal may be unstable against one.", "The hull is built from a list of measured and predicted phases of these elements, in the same method. Most of those were relaxed by a learned potential and then loosely by DFT, which in a few left the potential's cell as it was.", "In our tests the cohesive energies of 22 transition metals missed by 0.4 eV per atom on average, and a compound carries its elements' errors in proportion.", "The states at the Fermi level are averaged over about 0.1 eV.", "Our list of phases has no other structure of this formula, so none was compared."], "values": {"formation_energy_eV_per_atom": -0.979, "energy_above_hull_meV_per_atom": 0, "cohesive_energy_eV_per_atom": 4.81, "band_gap_eV": 0.0, "states_at_fermi_level_per_eV_per_atom": 0.21, "unenhanced_sommerfeld_coefficient_mJ_per_K2_per_mol_of_atoms": 0.51, "density_g_per_cm3": 7.11, "volume_Å3_per_atom": 20.72, "magnetic_order": "none", "dimensions_of_bonding": 3, "is_polar": true, "nearest_neighbours_Å": {"Rh–P": 2.31, "Rh–Ga": 2.47, "Ba–P": 3.41}, "neighbours": {"Ba": "4 P at 3.41 Å [BaP₄, all to one side, with angles of 74 and 116°]", "Rh": "2 P at 2.31 Å, 2 Ga at 2.47 Å and 4 Rh at 2.89 Å", "Ga": "4 Rh at 2.47 Å", "P": "4 Rh at 2.31 Å and 4 Ba at 3.41 Å [PRh₄Ba₄ square antiprism]"}, "shortest_distances_of_other_pairs_Å": {"Ba–Ga": 3.49, "Ba–Rh": 3.52}, "lowest_mixture_of_other_formulas": [{"formula": "BaRhP", "space_group": "P2_13", "share_of_atoms": 0.6, "formation_energy_eV_per_atom": -1.132, "structure_is_by_analogy": true}, {"formula": "RhGa", "space_group": "Pm-3m", "share_of_atoms": 0.4, "formation_energy_eV_per_atom": -0.727, "structure_is_from": "the Materials Project"}], "energy_above_that_mixture_meV_per_atom": -9}, "structure": {"cell": {"a": 4.093, "c": 12.366}, "sites": [["Ba", "2a", 0, 0, 0], ["Rh", "4b", 0, 0.5, 0.2313], ["Ga", "2a", 0, 0, 0.3424], ["P", "2a", 0, 0, 0.6454]], "relaxed_in": "r²SCAN", "before_relaxation": {"source": "a calculated one from the Open Quantum Materials Database", "space_group": "I4mm", "cell": {"a": 4.135, "c": 12.248}, "sites": [["Ba", "2a", 0, 0, 0], ["Rh", "4b", 0, 0.5, 0.232], ["Ga", "2a", 0, 0, 0.3464], ["P", "2a", 0, 0, 0.6444]]}}, "notes_on_the_results": {"notes": ["Through its 4 P, Ba shares edges with 4 Ba, and corners with 4 Ba (Ba–P–Ba 116°). That count leaves out Rh and Ga.", "The strongest bonds, judged by their lengths, form a three-dimensional network only if contacts that aren't among the listed neighbours are counted too, of which the shortest is Ba–Ga at 3.49 Å.", "The formation energy is relative to bcc Ba, fcc Rh, α-Ga and black P (measured enthalpies usually start from red P or else from white P, which lies higher).", "No lower state came from starting with parallel spins.", "Its electrons could fill whole bands, but these overlap the next by at least 1.39 eV."]}, "run_times": {"relaxation_and_ground_state": ["The learned potential PET-MAD, first guess at the structure, which DFT may not use (5 atoms): 17 s on 4 vCPUs (AMD EPYC).", "r²SCAN single point, 5 runs (5 atoms): from 6 s (100 k-points, spin-polarised) to 12 s (864 k-points) on 4 vCPUs (AMD EPYC), summing to 44 s.", "r²SCAN relaxation (5 atoms, 400 k-points, 5 steps): 11 s on 4 vCPUs (AMD EPYC).", "r²SCAN single point with band energies (5 atoms, 400 k-points, bands at 187 k-points): 17 s on 4 vCPUs (AMD EPYC).", "Together these used 5.9 vCPU-minutes."]}}